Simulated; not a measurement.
{"formula": "TlZrS2Cl", "space_group": "P2_1/m", "property": "refractive index and optical absorption", "method": {"name": "r²SCAN+rVV10 by independent particles, moved to HSE06's gap, without excitons, local fields, phonons or spin–orbit coupling", "program": "dft", "known_error": "In our tests on 54 crystals with direct gaps over 1.2 eV, it missed the refractive index measured below the gap by 3% on average, while Abbe numbers were about a quarter too high, and absorption near the edge was often only half the measured."}, "notes": ["If p, d or f levels of Tl form a band edge, spin–orbit coupling mixes them, which can brighten a weak or forbidden transition, though not one that parity forbids, and can shrink the spread between polarisations.", "The onsets share the error of HSE06's gap. In our tests on 150 semiconductors to which it gave 1 to 4 eV, HSE06 missed the measured gap by 0.3 eV on average, and was up to about 1 eV too narrow in ionic ones.", "In our tests on five halides of Tl or Pb, HSE06's gap with the coupling was 0.4 to 1.0 eV narrower than the measured one.", "Coordinates of k are in the reciprocal axes of the conventional cell.", "The remaining notes are on the crystal's structure and ground state.", "The gap in r²SCAN+rVV10 is typically 20 to 30% too narrow, by our tests."], "caution": "Some of these results are doubtful; see the notes after them.", "values": {"refractive_index_at_long_wavelengths": 2.58, "electronic_permittivity": 6.68, "refractive_index_at_589_nm": 2.89, "refractive_index_at_589_nm_by_polarisation": {"nearly perpendicular to the ab plane": 2.66, "at 4° from a": 2.9, "along b": 3.11}, "birefringence_at_long_wavelengths": 0.258, "birefringence_at_589_nm": 0.45, "abbe_number": null, "onset_of_direct_absorption_at_1_per_μm_eV": 2.25, "onset_above_band_gap_eV": 0.38, "onset_of_direct_absorption_at_10_per_μm_eV": 2.8, "direct_absorption_at_589_nm_per_μm": 0.47, "efficiency_of_an_ideal_solar_cell_0.5_μm_thick_by_direct_absorption_percent": 16.9}, "structure": {"cell": {"a": 8.353, "b": 3.716, "c": 8.803, "beta": 107.76}, "sites": [["Tl", "2e", 0.1986, 0.25, 0.2618], ["Zr", "2e", 0.6845, 0.25, 0.1467], ["S", "2e", 0.1239, 0.25, 0.8834], ["S", "2e", 0.5324, 0.25, 0.8421], ["Cl", "2e", 0.7876, 0.25, 0.4401]], "relaxed_in": "r²SCAN+rVV10", "starting_structure": "a calculated one from the Alexandria database"}, "ground_state": {"method": "r²SCAN+rVV10", "program": "dft", "energy_above_hull_meV_per_atom": 5, "magnetic_order": "none"}, "notes_on_the_results": {"notes": ["Every transition is moved up by 0.46 eV, which makes the least direct gap 1.87 eV, as in HSE06. That is also its band gap.", "The transition across r²SCAN+rVV10's least direct gap, at the zone-boundary point k = (0.5, 0, −0.5), is forbidden or nearly so: its Kane energy 2|p|²/m is under 0.01 eV. The first transition at that point whose mean Kane energy is 1 eV or more lies 1.01 eV higher.", "Direct absorption that is under 1 per μm, but can still matter in a thick piece, begins at the least direct gap of 1.87 eV.", "Some polarisation reaches 1 per μm at 2.22 eV, and at 2.95 eV all of them do, a spread of 0.73 eV. The first polarisation lies along a and the last perpendicular to the ab plane, 88° apart.", "Up to 9 eV, the mean ε₂, smoothed by 0.1 eV, has peaks of 7.8 at 3.9 eV and 7.9 at 5.6 eV.", "Light of 589 nm lies above the direct gap, so the index there is the real part of a complex one, which we haven't tested and which can change fast with the wavelength. The mean index rises by 0.2924 from 656 to 486 nm, for an Abbe number of 6.5, which doesn't count, since the crystal absorbs at or near those wavelengths.", "Sunlight (AM1.5G) offers 17.8 mA/cm² above the band gap of 1.87 eV, of which a film 500 nm thick on a mirror, with no reflection at its front, absorbs 11.8. With only the radiative loss of a perfect absorber with that gap, a film's efficiency would be 16.9%."]}, "run_times": {"this_property": ["HSE06 single point with band energies (10 atoms, 70 k-points, bands at 3 k-points): 22 s on 16 vCPUs (Intel Xeon).", "r²SCAN+rVV10 single point with independent-particle optics (10 atoms, 72 k-points, 36-point k-mesh for the optics, 102 bands, k·p interpolation between the k-points): 58 s on 4 vCPUs (Intel Xeon).", "r²SCAN+rVV10 single point with independent-particle optics (10 atoms, 72 k-points, 1 k-point for the optics, 26 empty bands): 24 s on 4 vCPUs (Intel Xeon).", "Together these used 11 vCPU-minutes."]}}